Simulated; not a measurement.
{"formula": "NiF2", "space_group": "P4_2/mnm", "property": "relaxed structure and ground state", "method": {"name": "PBE0", "program": "dft", "in_general": "The crystal is relaxed with density functional theory in a plane-wave PAW code, using PBE0, a hybrid functional with a quarter of exact exchange, with spin. DFT starts from a learned potential's guess (PET-MAD or PET-OMat) where that lies near the starting structure, and from the starting structure too where the guess goes far. A few collinear magnetic orders are tried wherever a moment survives, and the relaxation keeps the starting symmetry unless such an order lowers it. All this is at 0 K, for perfectly ordered crystals, without zero-point energy, spin–orbit coupling, a Hubbard U or long-range dispersion forces. Here r²SCAN relaxes each crystal first and searches its magnetic orders. PBE0 then relaxes it again on a coarser k-mesh, and its energy is corrected to the usual mesh by the change that r²SCAN shows between the two. In HSE06, where we tested it, that leaves an error of about 2 meV per atom in an insulator, and up to 20 in a metal. Where both functionals give a crystal no moments and a gap of over 0.15 eV, and r²SCAN shows that the coarser mesh displaces its structure, that is corrected in the same way.", "caveats": ["Elemental Ni's magnetic order and energy are in doubt, since its d orbitals have several states. In our tests in HSE06, a ferromagnet of lower symmetry lay 0.05 eV per atom below the cubic one that was compared."]}, "notes": ["Elemental Ni's magnetic order and energy are in doubt, since its d orbitals have several states. In our tests in HSE06, a ferromagnet of lower symmetry lay 0.05 eV per atom below the cubic one that was compared."], "values": {"volume_Å3_per_atom": 11.22, "density_g_per_cm3": 4.77, "formation_energy_eV_per_atom": -2.495, "band_gap_eV": 6.77, "least_direct_gap_eV": 6.77, "magnetic_order": "antiferromagnetic", "net_spin_moment_μB_per_formula_unit": 0.0, "largest_atomic_spin_moment_μB": 1.76}, "structure": {"cell": {"a": 4.675, "c": 3.081}, "sites": [["Ni", "2a", 0, 0, 0], ["F", "4f", 0.3035, 0.3035, 0]], "relaxed_in": "PBE0", "starting_structure": "a measured one from the Crystallography Open Database", "before_relaxation": {"space_group": "P4_2/mnm", "cell": {"a": 4.65, "c": 3.084}, "sites": [["Ni", "2a", 0, 0, 0], ["F", "4f", 0.3036, 0.3036, 0]]}}, "measured": ["Measured at an unlisted temperature: a = 4.650 Å and c = 3.084 Å (Costa et al., Acta Crystallographica B, 1993; COD 2100985). The relaxed volume is 1.0% larger. In the measured cell, the relaxed fractional coordinates put every atom within 0.01 Å of its measured place."], "notes_on_the_results": {"notes": ["Relaxed NiF₂: space group P4_2/mnm, 6 atoms in the primitive cell, 11.22 Å³ per atom, 4.77 g/cm³", "Neighbours: Ni has 6 F (2 at 2.01 and 4 at 2.02 Å) [NiF₆ octahedron, angles 80 to 100°]. F has 3 Ni (1 at 2.01 and 2 at 2.02 Å). The shortest Ni–Ni distance is 3.08 Å.", "Formation energy: −2.495 eV per atom, from fcc Ni (space group Fm-3m, antiferromagnetic in the lowest state that our search found in PBE0, unlike the real metal) and F₂ molecules.", "Magnetism: antiferromagnetic, with no net moment. Spins are parallel out to 3.08 Å, and opposed in all of the Ni–Ni pairs at 3.65 Å and in none at 4.67 Å. The spins form alternating (100) layers, 2.3 Å apart. The moments within atomic spheres, whose radii are about 0.4 of each atom's shortest bond and so grow with it, are Ni ±1.76, F ±0.03 μB. r²SCAN searched the magnetic orders from ten collinear starts, and its best with opposed spins was then relaxed in PBE0, as were parallel spins. In PBE0 it lies 18.2 meV per Ni below them. In r²SCAN itself, the best order with opposed spins lies 32 meV per Ni below parallel spins.", "r²SCAN had relaxed the crystal to 11.03 Å³ per atom.", "Band gap (PBE0): 6.77 eV, direct, at M. On this structure r²SCAN's gap is 3.02 eV, from Γ to M, and its least direct gap is 3.07 eV."]}, "run_times": {"this_calculation": ["r²SCAN single point, 20 runs: from 3 s (6 atoms, 90 k-points, light settings) to 22 s (6 atoms, 512 k-points, spin-polarised) on 4 vCPUs, summing to 3.1 min.", "r²SCAN relaxation (6 atoms, 128 k-points, spin-polarised, 5 steps): 13 s on 4 vCPUs (AMD EPYC).", "r²SCAN relaxation (6 atoms, 512 k-points, spin-polarised, 4 steps): 17 s on 16 vCPUs (AMD EPYC).", "PBE0 single point, 4 runs (6 atoms, 54 k-points, spin-polarised): 9 to 29 s each on 16 vCPUs, summing to 83 s.", "PBEsol+U single point, 2 runs (6 atoms, 54 k-points, spin-polarised): 2 to 3 s each on 4 vCPUs.", "PBE0 relaxation, 2 runs (6 atoms, 54 k-points, spin-polarised, 4 steps): 32 to 77 s each on 16 vCPUs (AMD EPYC).", "r²SCAN single point with band energies, 2 runs (6 atoms, 512 k-points, spin-polarised): 16 s (bands at 24 k-points) and 24 s (bands at 166 k-points) on 4 vCPUs (Intel Xeon).", "PBE0 single point with band energies (6 atoms, 64 k-points, bands at 2 k-points, spin-polarised): 28 s on 16 vCPUs (Intel Xeon).", "Together these used 79 vCPU-minutes."]}}